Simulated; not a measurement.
{"formula": "Y3P2Se", "space_group": "P-3m1", "property": "surface energy and work function", "of": {"face": "(0 0 0 1)", "termination": "half a plane of Se, with Y at 1.84 Å beneath it as cut"}, "method": {"name": "r²SCAN on a slab", "program": "dft", "known_error": "In our r²SCAN tests, work functions were 0.2 eV too low on average and up to 0.7 (37 faces of 16 crystals), and five elements' mean surface energies within 21% of measurement; compounds' are untested."}, "notes": ["The surface stress is rough: in our test on one face of a metal, it went from 0.8 to 1.9 N/m with the mesh and the thickness.", "The cut leaves half of one plane on each side, and a face that ends in a whole plane can have very different values.", "The cut breaks 21.4 Y–Se (2.97 Å) bonds per nm², for the two new faces together.", "The slab is bare and stoichiometric. A learned potential (PET-OMat) chose its cut and starting positions, from which r²SCAN relaxed it. A reconstruction may have been missed, and no other thickness was tried."], "structure": {"cell": {"a": 4.028, "c": 9.948}, "sites": [["Y", "1a", 0, 0, 0], ["Y", "2d", "1/3", "2/3", 0.3146], ["P", "2d", "1/3", "2/3", 0.8348], ["Se", "1b", 0, 0, 0.5]], "relaxed_in": "r²SCAN", "starting_structure": "a calculated one from the Open Quantum Materials Database", "slab": {"atoms": 24, "thickness_A": 19.9, "surface_cell": {"a": 4.03, "b": 6.98, "gamma": 90.0}}}, "values": {"surface_energy_J_per_m2": 1.23, "work_function_eV": 4.36, "tensile_surface_stress_averaged_over_directions_N_per_m": -0.2, "outer_atoms_move_out_from_slab_middle_A": {"Se": -0.12}}, "ground_state": {"method": "r²SCAN", "program": "dft", "energy_above_hull_meV_per_atom": 0, "magnetic_order": "none"}, "run_times": {"this_property": ["The learned potential PET-OMat, first guess at the structure, which DFT may not use (6 atoms): 9 s on 4 vCPUs (AMD EPYC).", "The learned potential PET-OMat, screening and relaxations of candidate slabs, 3 runs (at most 112 atoms): from 27 s (1 face) to 83 s (14 faces) on 16 vCPUs, summing to 2.4 min.", "r²SCAN relaxation in a fixed cell, 3 runs (cell with vacuum): from 23 s (24 atoms, 36 k-points, 4 steps) to 53 s (30 atoms, 27 k-points, 5 steps) on 16 vCPUs, summing to 2.0 min.", "r²SCAN single point, 4 runs: from 15 s (12 atoms, 784 k-points) to 38 s (30 atoms, 70 k-points, cell with vacuum) on 16 vCPUs (AMD EPYC), summing to 1.8 min.", "r²SCAN single point, 2 runs (6 atoms): 2.2 min (1,596 k-points) and 2.3 min (1,610 k-points) on 4 vCPUs (Intel Xeon).", "Together these used 1.9 vCPU-hours.", "These runs were for 3 cuts of its faces together."]}}